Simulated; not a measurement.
{"formula": "TaCoSn", "space_group": "F-43m", "property": "point defect", "of": {"defect": "interstitial H"}, "method": {"name": "DD-RSH-CAM supercell at one k-point, with the atoms held where r²SCAN left them after a search in PBEsol, and corrected for its size", "program": "VASP 6.6.1, with our DFT code for the band gap and the permittivities, and pydefect 0.10.1 for the correction", "known_error": "Hydrogen's levels were 0.13 eV from measured ones on average in eight semiconductors."}, "notes": ["Charges from +1 to −1 were calculated, in a supercell of 48 atoms whose images lie 10.3 Å apart. There, at one mean-value k-point, away from Γ, VASP relaxed ten defect structures with PBEsol, and then, with r²SCAN, the best at each charge that the defect held. A relaxation stops, often at its first step in the second functional, once it is predicted to gain under 4 meV more in the first or 8 meV in the second, and that gain is counted. One that runs out of steps may have up to 50 meV left. The size correction (after Kumagai and Oba) uses a static permittivity of 29.", "This method can miss carriers that trap themselves on low-spin Co in its oxides, so it may miss one on Co here, and a shallow level may in truth be deep.", "Only its likeliest places were calculated, so a lower one may have been missed. Only the nearest neighbours are listed, so longer bonds may be left out.", "The remaining notes are on the crystal's structure and ground state.", "In an intermetallic compound, boride, carbide or silicide of a transition metal, the gap in r²SCAN can be too wide as well as too narrow."], "caution": "Some of these results are doubtful; see the notes after them.", "values": {"host_band_gap_eV": 1.14, "stable_charges": null, "transition_levels": [{"charges": "+1/0", "above_valence_band_eV": null, "below_conduction_band_eV": null}]}, "structure": {"cell": {"a": 5.919}, "sites": [["Ta", "4a", 0, 0, 0], ["Co", "4c", 0.25, 0.25, 0.25], ["Sn", "4b", 0.5, 0.5, 0.5]], "relaxed_in": "r²SCAN", "starting_structure": "a calculated one from the Materials Cloud three-dimensional crystals database, as copied in the data set Massive Atomic Diversity"}, "ground_state": {"method": "r²SCAN", "program": "our DFT code", "energy_above_hull_meV_per_atom": 0, "magnetic_order": "none"}, "notes_on_the_results": {"notes": ["VASP then ran DD-RSH-CAM on three of the defect's structures and on the perfect cell, with the atoms held. Those are the states that were stable in r²SCAN or might become so, and the hybrid hasn't tested any other charge. The valence-band top is the perfect cell's highest level, moved by r²SCAN's step from its k-point to the true top, and the gap of 1.1 eV is DD-RSH-CAM's by our DFT code. These values leave out spin–orbit coupling, which narrows the ground state's gap by 0.02 eV. DD-RSH-CAM's share of exact exchange falls from 100% at short range to 5% at long range, which is the inverse of the crystal's electronic permittivity, and is half way between at 0.3 Å. Where a band edge is made of d levels whose shell isn't full, DD-RSH-CAM's gap can be far too wide: by 1 to 3 eV in the monoxides from MnO to NiO (Liu et al., 2020, J. Phys.: Condens. Matter 32, 015502). In our tests it is 0.7 eV too wide in TiO₂, whose shell is empty, and in LiCoO₂, whose cobalt has no moment, it is 6.5 eV where HSE06 gives 4.2.", "In a hybrid, at least one of this crystal's defects came out stable throughout the gap with its spin spread over many atoms. So the host's own atoms probably take moments in any cell that has spin, which then lies far too low beside those that were run without it. No charge or level here is settled.", "As the Fermi level rises through the gap, the defect's charge seems to go from +1 to 0. (+1/0) came out shallow: no deeper state of its electron was found, and a hydrogen-like model with a calculated band mass of 1.2 free-electron masses binds it by roughly 0.019 eV. No negative state was found to be stable in the gap (though the crossing (+1/−1) lies only 0.17 eV inside the conduction band).", "Counting from the valence-band top, the study from r²SCAN's energies, in HSE06's gap of 1.5 eV, has (+1/0) shallow, about 0.019 eV from the conduction-band bottom by a hydrogen-like model.", "At a charge of +1, it has 1 Co at 1.54 Å.", "In DD-RSH-CAM some of the charge is in a band at a charge of 0, so that state is left out.", "These further numbers aren't settled. A state at a charge of 0 isn't counted, since some of the charge is in a band. If it is counted, then by DD-RSH-CAM's own states, at +1, 0 and −1, (+1/0) lies 7.30 eV inside the valence band, and the charge is 0 throughout the gap. A level so far inside a band says little of the defect, since one of its two states is then far from the lowest at its charge. The energy of so spread an electron depends on the cell. At its one k-point, the perfect crystal's lowest empty level lies 0.31 eV above the conduction-band bottom, and the electron gains up to 0.11 eV by exchange with itself."]}, "run_times": {"this_property": ["Our DFT code, r²SCAN DFPT permittivity and Born charges with their ground state (3 atoms, 7×7×7 k-mesh, further k-points of its own for the field's response): 11 s on 4 vCPUs (AMD EPYC).", "Our DFT code, RPA@r²SCAN dielectric matrix at one q-point with its ground state (3 atoms, 2×2×2 k-mesh, 465 empty bands, 150 eV screening cutoff): 4 s on 4 vCPUs (Intel Xeon).", "Our DFT code, DD-RSH-CAM single point (3 atoms, 7×7×7 k-mesh): 26 s on 16 vCPUs (Intel Xeon).", "Our DFT code, DD-RSH-CAM's screened stand-in single point with band energies (3 atoms, 7×7×7 k-mesh, bands at 4 k-points): 51 s on 16 vCPUs (Intel Xeon).", "Our DFT code, r²SCAN single point (3 atoms, 6×6×6 k-mesh): 5 s on 4 vCPUs (Intel Xeon).", "Our DFT code, HSE06 single point with band energies (3 atoms, 7×7×7 k-mesh, bands at 4 k-points): 23 s on 16 vCPUs (Intel Xeon).", "Our DFT code, r²SCAN single point with band energies (3 atoms, 7×7×7 k-mesh, bands at 4 k-points): 5 s on 4 vCPUs (Intel Xeon).", "Our DFT code, r²SCAN DFPT Γ-point phonons, permittivity and Born charges with their ground state (3 atoms, 7×7×7 k-mesh, further k-points of its own for the field's response): 10 s on 4 vCPUs (Intel Xeon).", "pydefect, finite-size charge corrections, 12 runs: 2 to 4 s each on 4 vCPUs, summing to 32 s.", "Its runs, timed or not, include those on the perfect crystal, and the semilocal search for the defect's structures."]}}